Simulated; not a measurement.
{"formula": "Ti2VGa3", "space_group": "Immm", "property": "magnetocrystalline anisotropy and orbital moments", "method": {"name": "r²SCAN with spin–orbit coupling, in the projected form, by second variation, summed by tetrahedra", "program": "dft", "known_error": "On 20 ferromagnetic metals in our tests, given their measured structures and orders, it had the measured easy direction for 16 and the anisotropy constant within a factor of two for 10, but another order can reverse its sign. r²SCAN has no unique form for spins that can tilt. On 60 random magnets with small cells, in the DFT code but with smearing, older PAW data and coarser k-meshes, the spin–orbit part in its multicollinear form, which we trust less, differed from the projected form's by a median of 21%, and had the other sign for 6. In the projected form, second variation came within 10% of self-consistent runs for 56 of the 58 of those that had both."}, "notes": ["The anisotropy is for 0 K, and includes the dipolar energy. We haven't tested the orbital moments against measurements."], "caution": "The crystal's structure or ground state is in some doubt; see the notes after the results.", "values": {"anisotropy_constant_MJ_per_m3": 0.0082, "anisotropy_energy_meV_per_magnetic_atom": 0.0048, "easy_axis": "[0 1 −2]", "hard_axis": "a", "direction_is_clear_of_the_k_point_error": true, "orbital_moments_μB": {"spins along [0 1 −2]": {"Ti": -0.007, "V": -0.019}, "spins along [0 1 0.04]": {"Ti": -0.005, "V": -0.012}}}, "structure": {"cell": {"a": 3.605, "b": 3.874, "c": 13.465}, "sites": [["Ti", "4i", 0, 0, 0.1621], ["V", "2b", 0, 0.5, 0.5], ["Ga", "2d", 0.5, 0, 0.5], ["Ga", "4i", 0, 0, 0.3588]], "relaxed_in": "r²SCAN", "starting_structure": "a calculated one from the Alexandria database"}, "ground_state": {"method": "r²SCAN", "program": "dft", "energy_above_hull_meV_per_atom": 60, "magnetic_order": "antiferromagnetic"}, "notes_on_the_results": {"notes": ["In the calculated order, spins are parallel out to 3.61 Å, and opposed in all of the V–V pairs at 3.87 Å and in all at 5.29 Å. The real crystal's pattern can be another.", "Spin–orbit coupling is added to the collinear state by second variation. In r²SCAN the spin moments within atomic spheres are Ti ±0.25, V ±1.00 μB.", "The easiest direction is [0 1 −2]. Spins along [0 1 0.04] cost 0.0048 meV per magnetic atom more, and along a, the hardest, 0.0099. The barrier between the first two is K = 0.0082 MJ/m³, to within about 0.0013 from the k-points and how they are summed. The order has less symmetry than the crystal, and this is for the domain whose spins are reversed by the shortest step along [1 1 −1] and kept by that along [111].", "In meV per magnetic atom, the energy along [0 1 0.04] less that along [0 1 −2] is made of +0.0078 from spin–orbit coupling in second variation with smearing, −0.0004 from removing the smearing and −0.0026 from the dipolar fields between the atoms (without a sample's shape). Half the change in each element's spin–orbit energy is Ti +0.0107, V −0.0037, Ga +0.0004. That splits what two elements cause together equally between them, and would add up to the first part if second order were exact.", "Orbital moments are means over a site's atoms, projected on orthogonalised (Löwdin) atomic orbitals, in second variation, and positive where parallel to the atom's spin.", "The dipolar part is summed over the spin density of the run without spin–orbit coupling. It leaves out each atom's field on itself, taking an atom to be all the points that lie nearest to it. With touching spheres as the atoms, it would be −0.0032 meV per magnetic atom, in place of −0.0026.", "In its projected form, r²SCAN sees the spin density only along the direction that is being tested, so a tilt of the spins away from that direction has no exchange field.", "The finest k-mesh has 1,800 points. The directions' energies are summed on it by tetrahedra, which have no smearing but converge more slowly with the k-mesh. The density, the spin and orbital moments and the elements' shares have a Gaussian smearing of 0.1 eV. The PAW data and the cutoff, of 429 eV, are the defaults of the DFT code.", "The remaining notes are on the crystal's structure and ground state.", "Only some starts reach its moments, and DFT often gives such a metal moments that the real one lacks, so this one's may not be real."]}, "run_times": {"this_property": ["r²SCAN single point (12 atoms, 225 k-points, spin-polarised): 12 s on 8 vCPUs (Intel Xeon).", "NumPy and SciPy, dipolar sum over the spin density: 3 s on 8 vCPUs (Intel Xeon).", "r²SCAN single point with force-theorem magnetic anisotropy, continued from the converged state (12 atoms, 225 k-points, 1,800-point k-mesh for the non-self-consistent bands, spin-polarised): 3.3 min on 8 vCPUs (Intel Xeon).", "Together these used 28 vCPU-minutes."]}}